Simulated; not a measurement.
{"formula": "Rb5N2I4", "space_group": "P2/m", "property": "Bader charges", "method": {"name": "r²SCAN+rVV10, with Bader's analysis of the density", "program": "our DFT code", "known_error": "In our tests on over 100 crystals, our DFT code's and VASP's mean charges of an element differed by 0.01 e in the median, and by about 0.3 e at most, in perchlorates, where our DFT code's match a calculation with all the electrons."}, "notes": ["A Bader charge is not an oxidation state: in a salt it's usually smaller, and in an alloy it also counts how the atoms share the space.", "Our own script averages the atoms' charges, and gives any maximum of the density on a bond between two like atoms of a non-metal or metalloid to those atoms.", "The values leave out spin–orbit coupling.", "The remaining notes are on the crystal's structure and ground state.", "r²SCAN+rVV10 can choose the wrong magnetic order, or give one to a crystal that really has none."], "caution": "The crystal's structure or ground state is in some doubt; see the notes after the results.", "structure": {"cell": {"a": 9.519, "b": 4.46, "c": 9.88, "beta": 91.85}, "sites": [["Rb", "1a", 0, 0, 0], ["Rb", "2m", 0.2042, 0, 0.4077], ["Rb", "2m", 0.3917, 0, 0.8241], ["N", "2m", 0.4824, 0, 0.5561], ["I", "2n", 0.1076, 0.5, 0.7005], ["I", "2n", 0.3009, 0.5, 0.1178]], "relaxed_in": "r²SCAN+rVV10", "starting_structure": "a calculated one from the Alexandria database"}, "values": {"mean_charges_e": {"Rb": 0.82, "N": -0.41, "I": -0.82}, "mean_basin_volumes_Å3": {"Rb": 29.4, "N": 19.7, "I": 55.6}}, "ground_state": {"method": "r²SCAN+rVV10", "program": "our DFT code", "energy_above_hull_meV_per_atom": 24, "magnetic_order": "ferromagnetic", "kind_of_order_is_decided_in_this_method": false}, "notes_on_the_results": {"notes": ["The basins leave out 3% of the cell, where the density is under 0.001 electrons per bohr³.", "The remaining notes are on the crystal's structure and ground state.", "The magnetic order is undecided, since a rougher run with opposed spins, which are slight within the atomic spheres, ended near or below parallel spins and wasn't followed up.", "Where a spin is spread over several atoms, as here, the gap in r²SCAN+rVV10 was typically about half of HSE06's in our tests."]}, "run_times": {"this_property": ["Our DFT code, r²SCAN+rVV10 single point with Bader charges (11 atoms, 90 k-points, spin-polarised): 39 s on 16 vCPUs (Intel Xeon)."]}}